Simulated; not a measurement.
{"formula": "Nb3MnB7", "space_group": "Cmcm", "property": "magnetic ground state among collinear orders", "method": {"name": "r²SCAN", "program": "dft", "known_error": "On metals of V to Ni other than oxides and halides in our tests, it told rightly whether a magnet has a net moment or is an antiferromagnet in 82 of 96, made strong magnets' net moments 14% too large on average, and gave moments to 13 of 22 that have no magnetic order. Its competing phases and elements may have used any of our builds. Put on one zero, their energies agreed within 0.13 meV per atom in nine of ten, but about one magnetic run in fifty ended in another state."}, "notes": ["The moments are spins alone, and a site's is that within a sphere whose radius is about 0.4 of its atom's shortest bond.", "A label such as Nb2 counts that element's sites, in the structure's order.", "Plain r²SCAN's moments in the antiferromagnetic metals that we tested were about right where the measured ones are large, but 1 to 2 μB too high where those are about 2 μB or less. Plain r²SCAN also gives moments, small or large, to many metals that have no magnetic order."], "caution": "Some of these results are doubtful; see the notes after them.", "structure": {"cell": {"a": 3.157, "b": 14.38, "c": 8.851}, "sites": [["Nb", "4c", 0, 0.2483, 0.25], ["Nb", "8f", 0, 0.1071, 0.5535], ["Mn", "4c", 0, 0.0477, 0.25], ["B", "4c", 0, 0.4337, 0.25], ["B", "8f", 0, 0.2724, 0.5332], ["B", "8f", 0, 0.3671, 0.651], ["B", "8f", 0, 0.4851, 0.5931]], "relaxed_in": "r²SCAN", "starting_structure": "a calculated one from the Alexandria database"}, "values": {"magnetic_order": "antiferromagnetic", "kind_of_order_is_decided_in_this_method": true, "net_moment_μB_per_formula_unit": 0.0, "site_moments_μB": {"Nb2": [0.03, -0.03], "Mn": [1.51, -1.51]}, "list_of_orders": [{"order": "spins opposed in all of the Mn–Mn pairs at 3.18 Å, all at 4.61 Å and half at 7.32 Å (1.0 μB on Mn)", "energy_meV_per_magnetic_atom": -8.8}, {"order": "no moments", "energy_meV_per_magnetic_atom": 0}, {"order": "the ground state's order (spins opposed in none of the Mn–Mn pairs at 3.18 Å, none at 4.61 Å and all at 7.32 Å)", "energy_meV_per_magnetic_atom": 28}, {"order": "spins opposed in none of the Mn–Mn pairs at 3.18 Å, all at 4.61 Å and all at 7.32 Å", "energy_meV_per_magnetic_atom": 39}]}, "ground_state": {"method": "r²SCAN", "program": "dft", "energy_above_hull_meV_per_atom": 28}, "notes_on_the_results": {"notes": ["By their coarse meshes of k-points, the list's energies can be several meV off.", "Spins are parallel out to 6.31 Å, and opposed in all of the Mn–Mn pairs at 7.36 Å and in all at 7.48 Å. The spins form (010) layers 1.4 to 5.8 Å apart, two up and two down.", "This is the lowest state found from 17 collinear starts. The list's distances and energies, per Mn, are from rougher runs with fewer k-points, on the structure relaxed from parallel spins. With the two compared states relaxed and with the full k-points, this state lies 5.8 meV per Mn below parallel spins. The order that is lowest in the list has no final run to set against this one, so the pattern of the opposed spins is in doubt. The list leaves out further states, from +39 up."]}}